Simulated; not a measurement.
{"material": "amorphous Si₀.₉B₀.₁O₁.₉₅ on monolayer WSe₂", "family": "amorphous insulators on monolayer channels", "design": {"channel": "WSe2", "host": "Si", "guest": "B", "share": 0.1, "nitrogen": 0}, "what": "one cell of amorphous Si₀.₉B₀.₁O₁.₉₅", "formula": "B4O78Si36", "method": "Quenched from the melt with the learned potential PET-MAD, which also gave the vibrations, and relaxed with its cell in r²SCAN (our DFT code). The gap with vibrations is from one snapshot, so its difference from the gap at rest is noisy. A gap is at Γ. It passes over one filled level for every 20 anions, and up to as many empty ones that are spread over fewer than ten atoms. The optical permittivity is from r²SCAN in VASP.", "check_against_measurements": {"summary": "This method failed its check, against 20 barriers for holes by photoemission on MoS₂ and WS₂ of one or more layers. A change of insulator was 1.31 eV off (root mean square), where 0.5 was allowed and predicting no change gives 1.28. The values were 1.0 eV off, and the worst, one each of TiO₂ and ZnO, 2.5 eV. Three changes of channel on silica were 0.95 eV off, against 0.57. Six conduction edges by internal photoemission were from 0.4 eV too low to 1.4 eV too high. These figures are from before hydrogen was tethered to the anions in the melt. The channel's gap, which the barrier for electrons subtracts, is unchecked, as are the density, the permittivity and the bonds.", "properties": {}}, "caveats": ["By our own rule, a cell is partly crystallised if its cations' strongest Bragg peak is over half a perfect crystal's. Glassy ones have 0.15 to 0.4 of it, and some lie between.", "The hybrid's gaps of these glasses can miss those of real films by about 2 eV either way. Silica's is 9.9 eV against a measured 8.9 (Afanas'ev and Stesmans, 2000)."], "quench_ps": 13.8, "partly_crystallised": false, "density_g_cm3": 2.231, "optical_permittivity_zz": 2.153, "gap_ev": {"r2scan": 6.315, "hse06": 7.45, "dielectric_dependent_pbe0": 10.461, "dielectric_dependent_pbe0_with_vibrations": 10.201}, "cations": {"B": {"anions_around": 3.0, "median_bond_angstrom": 1.37}, "Si": {"anions_around": 4.0, "median_bond_angstrom": 1.62}}, "largest_force_left_ev_angstrom": 0.036, "structure_from_learned_potential": {"lattice_angstrom": [[11.823, 0.0, 0.0], [0.0, 11.823, 0.0], [0.0, 0.0, 11.823]], "sites_fractional": [["O", 0.4211, 0.8607, 0.2425], ["O", 0.0494, 0.5373, 0.3496], ["O", 0.8458, 0.501, 0.2234], ["O", 0.4914, 0.6912, 0.67], ["Si", 0.3835, 0.9343, 0.6961], ["Si", 0.154, 0.9138, 0.4295], ["Si", 0.94, 0.4597, 0.3162], ["Si", 0.6107, 0.5248, 0.9827], ["O", 0.3671, 0.3838, 0.1856], ["O", 0.1941, 0.0256, 0.8017], ["O", 0.9815, 0.3329, 0.002], ["Si", 0.595, 0.146, 0.7194], ["O", 0.3949, 0.1734, 0.4655], ["O", 0.7612, 0.6506, 0.7192], ["Si", 0.7888, 0.3422, 0.4784], ["Si", 0.8763, 0.2557, 0.9565], ["Si", 0.5371, 0.7782, 0.5735], ["O", 0.2806, 0.6006, 0.0169], ["O", 0.3409, 0.0549, 0.6421], ["Si", 0.2352, 0.1508, 0.8473], ["O", 0.2022, 0.0373, 0.4652], ["Si", 0.1524, 0.6174, 0.063], ["O", 0.3559, 0.1565, 0.917], ["Si", 0.4449, 0.5649, 0.647], ["O", 0.2023, 0.3297, 0.0668], ["O", 0.3077, 0.5697, 0.6405], ["Si", 0.1632, 0.8659, 0.0393], ["O", 0.7215, 0.5432, 0.9063], ["O", 0.3984, 0.7804, 0.0648], ["O", 0.0125, 0.1332, 0.3401], ["O", 0.87, 0.2909, 0.8251], ["O", 0.7748, 0.8713, 0.7528], ["O", 0.5928, 0.0585, 0.8232], ["Si", 0.0685, 0.2298, 0.2645], ["O", 0.2066, 0.2297, 0.5641], ["O", 0.0493, 0.9236, 0.3385], ["O", 0.1409, 0.5499, 0.8037], ["O", 0.6539, 0.3736, 0.4826], ["O", 0.0539, 0.5809, 0.9772], ["Si", 0.0928, 0.2583, 0.029], ["Si", 0.6699, 0.2445, 0.1222], ["Si", 0.5738, 0.4725, 0.4298], ["O", 0.5486, 0.2149, 0.0635], ["Si", 0.1807, 0.8874, 0.7908], ["O", 0.6552, 0.5386, 0.1105], ["O", 0.4176, 0.5962, 0.1934], ["O", 0.8437, 0.3249, 0.6022], ["O", 0.6748, 0.7835, 0.5666], ["Si", 0.4023, 0.6441, 0.0638], ["O", 0.5206, 0.2553, 0.76], ["Si", 0.176, 0.5413, 0.6708], ["Si", 0.561, 0.3816, 0.7952], ["Si", 0.4355, 0.1406, 0.0317], ["O", 0.8334, 0.936, 0.9726], ["O", 0.9937, 0.3423, 0.2721], ["O", 0.236, 0.2562, 0.758], ["O", 0.9191, 0.9993, 0.171], ["O", 0.8661, 0.4426, 0.429], ["Si", 0.2814, 0.2815, 0.1695], ["B", 0.361, 0.8558, 0.144], ["O", 0.4598, 0.4416, 0.3626], ["Si", 0.8131, 0.6185, 0.842], ["O", 0.0637, 0.179, 0.1372], ["Si", 0.7636, 0.8546, 0.8903], ["O", 0.4218, 0.9311, 0.8276], ["O", 0.4756, 0.7644, 0.4489], ["O", 0.0646, 0.8283, 0.7447], ["O", 0.6682, 0.3508, 0.2102], ["O", 0.2533, 0.5225, 0.3327], ["Si", 0.9522, 0.0149, 0.3023], ["O", 0.1294, 0.1791, 0.9271], ["O", 0.2667, 0.844, 0.3919], ["O", 0.7266, 0.1762, 0.7075], ["Si", 0.403, 0.8596, 0.3776], ["Si", 0.5075, 0.093, 0.4695], ["O", 0.9042, 0.7681, 0.5994], ["O", 0.4761, 0.4741, 0.743], ["B", 0.0439, 0.5638, 0.8646], ["O", 0.0942, 0.6374, 0.6126], ["O", 0.9367, 0.5627, 0.8187], ["O", 0.6874, 0.3933, 0.7425], ["O", 0.4916, 0.8955, 0.6252], ["O", 0.1281, 0.7478, 0.0993], ["Si", 0.9332, 0.0041, 0.0357], ["Si", 0.7794, 0.7713, 0.6564], ["Si", 0.0401, 0.7649, 0.6225], ["B", 0.1474, 0.5355, 0.287], ["Si", 0.7385, 0.1262, 0.3369], ["Si", 0.5334, 0.9621, 0.8996], ["O", 0.721, 0.143, 0.2005], ["O", 0.275, 0.8505, 0.6964], ["O", 0.1614, 0.4077, 0.6387], ["O", 0.3485, 0.1666, 0.1352], ["Si", 0.2851, 0.1223, 0.5335], ["O", 0.4874, 0.0132, 0.0194], ["O", 0.4527, 0.976, 0.426], ["Si", 0.7087, 0.4826, 0.2214], ["O", 0.6541, 0.5358, 0.3366], ["O", 0.7985, 0.2327, 0.3983], ["O", 0.0584, 0.9505, 0.0164], ["O", 0.758, 0.2764, 0.0212], ["O", 0.2028, 0.2588, 0.2815], ["B", 0.201, 0.2998, 0.6557], ["O", 0.558, 0.1021, 0.5964], ["O", 0.6117, 0.1156, 0.3858], ["O", 0.8253, 0.0202, 0.3597], ["O", 0.8195, 0.7325, 0.9175], ["Si", 0.7839, 0.2986, 0.7208], ["O", 0.6285, 0.8656, 0.9203], ["O", 0.5034, 0.6102, 0.9785], ["Si", 0.3735, 0.4904, 0.2699], ["O", 0.0979, 0.8454, 0.5309], ["O", 0.5214, 0.5382, 0.5362], ["O", 0.208, 0.8348, 0.9135], ["O", 0.9147, 0.1265, 0.9773], ["O", 0.2637, 0.917, 0.1213], ["O", 0.1348, 0.54, 0.173], ["O", 0.5629, 0.4055, 0.9311]]}, "structure_after_r2scan": {"lattice_angstrom": [[11.458, 0.396, -0.284], [0.396, 12.41, -0.078], [-0.284, -0.078, 12.07]], "sites_fractional": [["O", 0.4341, 0.8498, 0.2515], ["O", 0.0477, 0.5207, 0.3427], ["O", 0.8396, 0.4797, 0.233], ["O", 0.4917, 0.6946, 0.6671], ["Si", 0.3853, 0.949, 0.7004], ["Si", 0.1498, 0.9196, 0.4446], ["Si", 0.9432, 0.4413, 0.3225], ["Si", 0.6125, 0.5225, 0.9712], ["O", 0.3787, 0.3464, 0.2009], ["O", 0.1739, 0.0412, 0.7979], ["O", 0.9617, 0.3228, 0.0167], ["Si", 0.5971, 0.1514, 0.7125], ["O", 0.3733, 0.1481, 0.4625], ["O", 0.7711, 0.6583, 0.7135], ["Si", 0.8001, 0.3391, 0.4839], ["Si", 0.8653, 0.2447, 0.9614], ["Si", 0.5328, 0.782, 0.5797], ["O", 0.2699, 0.5942, 0.0282], ["O", 0.3406, 0.0697, 0.6565], ["Si", 0.2175, 0.1585, 0.8446], ["O", 0.1776, 0.0363, 0.5012], ["Si", 0.14, 0.634, 0.0631], ["O", 0.3477, 0.1588, 0.9083], ["Si", 0.4505, 0.5737, 0.6402], ["O", 0.1903, 0.3253, 0.0905], ["O", 0.309, 0.5728, 0.646], ["Si", 0.1742, 0.8736, 0.029], ["O", 0.708, 0.5594, 0.8891], ["O", 0.404, 0.7472, 0.0922], ["O", 0.0114, 0.1288, 0.3347], ["O", 0.8747, 0.2668, 0.8306], ["O", 0.7871, 0.8661, 0.7549], ["O", 0.5966, 0.07, 0.8155], ["Si", 0.0725, 0.2156, 0.2657], ["O", 0.2011, 0.2382, 0.5676], ["O", 0.0382, 0.9287, 0.3553], ["O", 0.1447, 0.5456, 0.8098], ["O", 0.6674, 0.3924, 0.4928], ["O", 0.0491, 0.5795, 0.9783], ["Si", 0.0853, 0.2562, 0.0407], ["Si", 0.6537, 0.2532, 0.1162], ["Si", 0.5758, 0.4784, 0.4293], ["O", 0.5302, 0.2288, 0.0524], ["Si", 0.1771, 0.9083, 0.7856], ["O", 0.6677, 0.5332, 0.0965], ["O", 0.428, 0.5505, 0.185], ["O", 0.8593, 0.3048, 0.6045], ["O", 0.6729, 0.7878, 0.5709], ["Si", 0.4001, 0.6199, 0.0714], ["O", 0.5268, 0.2654, 0.7484], ["Si", 0.1787, 0.5428, 0.6794], ["Si", 0.5733, 0.3834, 0.7838], ["Si", 0.4308, 0.144, 0.0226], ["O", 0.8628, 0.9221, 0.9679], ["O", 0.0012, 0.3296, 0.2759], ["O", 0.2074, 0.2605, 0.7603], ["O", 0.919, 0.9976, 0.1713], ["O", 0.8854, 0.425, 0.4393], ["Si", 0.2829, 0.261, 0.1795], ["B", 0.3713, 0.8342, 0.1553], ["O", 0.4625, 0.4296, 0.3701], ["Si", 0.8115, 0.6198, 0.8376], ["O", 0.0645, 0.1719, 0.1385], ["Si", 0.7813, 0.8515, 0.889], ["O", 0.4309, 0.944, 0.8282], ["O", 0.4693, 0.7694, 0.457], ["O", 0.0656, 0.8443, 0.7361], ["O", 0.6478, 0.3591, 0.197], ["O", 0.2495, 0.4984, 0.3067], ["Si", 0.9452, 0.0198, 0.3021], ["O", 0.1213, 0.1904, 0.933], ["O", 0.2721, 0.8788, 0.3915], ["O", 0.7318, 0.1729, 0.697], ["Si", 0.4129, 0.8686, 0.3808], ["Si", 0.505, 0.09, 0.4672], ["O", 0.9067, 0.7749, 0.5937], ["O", 0.4958, 0.4817, 0.7274], ["B", 0.0446, 0.5572, 0.8677], ["O", 0.0935, 0.6434, 0.6281], ["O", 0.934, 0.549, 0.8204], ["O", 0.7036, 0.3838, 0.7384], ["O", 0.4876, 0.8984, 0.6278], ["O", 0.1196, 0.7636, 0.0638], ["Si", 0.9393, 0.0044, 0.0401], ["Si", 0.7857, 0.7738, 0.6567], ["Si", 0.0468, 0.7705, 0.622], ["B", 0.1387, 0.5387, 0.2775], ["Si", 0.7252, 0.1423, 0.3355], ["Si", 0.5478, 0.9795, 0.8937], ["O", 0.7032, 0.1587, 0.2018], ["O", 0.2742, 0.8763, 0.6951], ["O", 0.1677, 0.4162, 0.6408], ["O", 0.3435, 0.1526, 0.1249], ["Si", 0.2707, 0.1226, 0.5454], ["O", 0.505, 0.0287, 0.0113], ["O", 0.4849, 0.9702, 0.421], ["Si", 0.699, 0.4776, 0.2151], ["O", 0.6438, 0.5307, 0.3281], ["O", 0.7906, 0.2406, 0.396], ["O", 0.0759, 0.9717, 0.0243], ["O", 0.7428, 0.2712, 0.0185], ["O", 0.2121, 0.2307, 0.2878], ["B", 0.1916, 0.3068, 0.6575], ["O", 0.5552, 0.1022, 0.5943], ["O", 0.5988, 0.1365, 0.3881], ["O", 0.8158, 0.0358, 0.3535], ["O", 0.8254, 0.7272, 0.9144], ["Si", 0.7963, 0.283, 0.7177], ["O", 0.6455, 0.8822, 0.9174], ["O", 0.4895, 0.5934, 0.9746], ["Si", 0.378, 0.4609, 0.2644], ["O", 0.1128, 0.8287, 0.5272], ["O", 0.5162, 0.5527, 0.5246], ["O", 0.2189, 0.8583, 0.9047], ["O", 0.9, 0.1193, 0.9855], ["O", 0.2782, 0.9019, 0.1197], ["O", 0.1141, 0.5985, 0.1859], ["O", 0.5768, 0.4069, 0.9171]]}, "run_times": ["r²SCAN and HSE06 on the channel in our DFT code, 2 runs (3 to 12 atoms): 24 to 45 s each on 16 vCPUs (AMD EPYC, Intel Xeon).", "melt, quench and vibrations of the glass with PET-MAD, 6 runs (118 atoms): 2,269 to 2,342 s each on 4 vCPUs (AMD EPYC).", "r²SCAN relaxation of the glass in our DFT code, 6 runs (118 atoms): 123 to 298 s each on 16 vCPUs (AMD EPYC).", "levels of the glass in our DFT code, once with HSE06 and twice with dielectric-dependent PBE0, 6 runs (118 atoms): 240 to 403 s each on 16 vCPUs (AMD EPYC, Intel Xeon).", "melt and quench of the film with PET-MAD, 16 runs (142 atoms): 2,464 to 4,456 s each on 4 vCPUs (AMD EPYC).", "relaxation of the sheet on the film with PET-MAD and D3, 16 runs (178 atoms): 464 to 859 s each on 4 vCPUs (AMD EPYC).", "r²SCAN+rVV10 relaxation of the stack in our DFT code, 16 runs (178 atoms): 74 to 267 s each on 16 vCPUs (AMD EPYC, Intel Xeon)."]}